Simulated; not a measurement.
{"material": "amorphous SiO₂/largely crystalline HfO₂ with an oxide layer of Ag", "family": "dipole layers between amorphous silica and largely crystalline hafnia", "design": {"dopant": "Ag", "codopant": null, "share": 50}, "added_cations_1e14_per_cm2": {"Ag": 7.26}, "method": "Learned potentials made this structure. NEP89 quenched the two films, and PET-MAD relaxed them, and then, with every mass set to 25 u, melted the middle of the stack at 5000 K, held it at 3200 K for 4.5 ps, cooled it to 1400 K in 9 ps and then to 100 K, and relaxed it. r²SCAN at 500 eV (PAW, Γ point, dipole correction) then relaxed it for up to 12 steps, towards 0.12 eV/Å. Atoms tagged 0 stayed where the potentials put them, and those tagged 2 moved as one body. The undoped stacks' and crystalline oxides' values were calculated beforehand in the DFT code, with the same PAW files. A threshold shift is the vacuum step of a blank, which is the same stack with a layer of HfO₂, less this stack's.", "check_against_measurements": "This method missed its check: for six elements, differences between mean shifts were 0.32 V off, where 0.25 was allowed and predicting no change gives 0.44. That supports a large change's direction, and not its size. The other quantities are unchecked. No measured shift was compared for Ag.", "limits": "There is no silicon channel, gate metal or fixed charge, and the layer was put at the interface by hand. The potentials have no explicit long-range electrostatics. PET-MAD's energies favour large dipoles more than r²SCAN's do, so it probably exaggerates differences between layers. The slab's free faces can set its gap. The melt's height is fixed by an assumed volume for each oxide, which the added thickness mostly repeats.", "note": "This is one small glass. Its step scatters from glass to glass by 0.6 to 1.2 V, depending on the layer, so only the mean of many is a prediction. A state's shares are as the DFT code divides it among the atoms, and another division would give other shares.", "zero_of_the_shifts": "The blank only adds HfO₂ to HfO₂, which should shift nothing, yet its vacuum step lies 0.26 ± 0.05 V from that of the stack with no layer, for an unknown cause. So the zero of these shifts is unsure by about that much, and those from the blank were mostly more negative than the measured ones.", "threshold_shift_of_all_cells_V": {"mean": -0.943, "standard_error": 0.082, "cells": 121, "mean_from_the_stack_with_no_layer": -0.669}, "r2SCAN": {"vacuum_step_hafnia_less_silica_eV": 1.946, "slab_gap_eV": 0.383, "highest_filled_state_shares": {"O": 0.39, "Si": 0.0, "Hf": 0.04, "Ag": 0.57}, "lowest_empty_state_shares": {"O": 0.45, "Si": 0.07, "Hf": 0.0, "Ag": 0.49}, "threshold_shift_V": -3.297, "largest_force_left_eV_per_angstrom": 0.107, "dopants": {"Ag": {"effective_coordination_number": 2.62, "oxygen_bond_angstrom": 2.231, "share_of_its_oxygens_on_Si": 0.42, "share_of_its_oxygens_on_Hf": 0.74}}, "Si_O_Si_bridges": 45, "oxygens_on_one_Si": 6, "O_O_bonds": 0}, "structure_from_the_learned_potentials": {"cell_angstrom": [10.5, 10.5, 28.0], "elements": "O O O O Si O O Si O Si O Si O O O O O Si Si O O Si Si Si O Si O O O Si O O O Si Si O O O Si O Si O O Si O Si O O Si O O O O O Si O O O O O O Si O Si Si O O O Si O O Si O O Hf O O O O O Hf O Hf Hf O O O Hf Hf O Hf Hf O O Hf Hf O O O O O O O O O Hf O O Hf Hf O O O O O O O Hf O O O Hf Hf Hf O Hf Hf O O O Hf O O O Hf O O O Hf O Hf O Hf O Ag Ag Ag O Ag O Ag Ag Ag O O Ag", "tags": "111010101100111010101010011111110101000001110000000000011001110011110001112212122212112122222111111122121221212212112121112111222212211221112122111111111111", "positions_angstrom": [[2.814, 5.646, 11.307], [7.748, 8.121, 9.665], [9.794, 2.066, 11.955], [5.884, 2.443, 5.395], [0.787, 1.587, 11.558], [0.564, 1.267, 5.31], [7.216, 2.045, 12.368], [8.22, 1.629, 8.195], [8.914, 5.909, 9.182], [4.002, 5.179, 10.26], [4.979, 0.571, 7.16], [3.121, 4.092, 7.578], [3.387, 1.466, 15.571], [0.486, 9.149, 9.601], [1.033, 7.715, 11.719], [8.508, 2.124, 5.155], [6.639, 8.331, 12.089], [9.2, 8.319, 5.772], [1.55, 8.183, 8.872], [8.0, 7.351, 5.166], [5.655, 1.168, 9.573], [5.835, 0.018, 8.413], [7.954, 8.111, 11.294], [1.862, 1.843, 8.672], [3.276, 1.653, 5.526], [4.435, 7.776, 8.963], [8.357, 1.916, 9.778], [3.161, 4.945, 8.904], [0.163, 5.212, 11.147], [1.364, 6.296, 10.959], [8.276, 4.091, 11.104], [1.214, 6.656, 9.358], [7.012, 6.582, 7.443], [9.082, 5.414, 10.783], [3.934, 6.487, 6.065], [3.044, 8.465, 9.458], [9.583, 1.3, 7.392], [5.411, 6.386, 5.37], [4.66, 1.943, 6.345], [0.157, 7.94, 5.123], [6.974, 6.236, 5.842], [0.928, 10.465, 11.798], [3.245, 1.961, 9.443], [8.366, 2.467, 11.329], [1.915, 0.639, 7.581], [9.534, 1.0, 5.788], [1.792, 3.168, 7.71], [2.84, 7.321, 5.206], [8.152, 7.243, 8.403], [7.395, 0.229, 8.007], [2.162, 9.77, 5.32], [4.149, 7.168, 7.506], [7.429, 4.682, 5.524], [3.195, 5.057, 6.29], [1.643, 8.293, 5.703], [4.388, 1.435, 11.743], [4.888, 6.544, 9.957], [9.048, 9.944, 5.521], [7.467, 2.858, 7.437], [8.556, 6.62, 11.731], [4.799, 3.787, 10.532], [6.427, 2.017, 13.864], [4.41, 3.12, 7.434], [1.981, 0.748, 5.935], [4.57, 2.123, 10.347], [0.798, 1.836, 9.888], [5.468, 9.014, 8.838], [1.876, 2.269, 12.501], [7.337, 3.072, 5.829], [9.196, 7.953, 7.375], [1.437, 8.235, 7.3], [0.289, 9.124, 11.223], [0.706, 8.84, 18.718], [7.59, 5.785, 18.725], [2.227, 0.563, 22.449], [0.475, 6.961, 22.873], [5.427, 0.866, 16.931], [2.23, 9.81, 20.865], [7.351, 3.307, 19.177], [5.728, 9.817, 20.861], [9.226, 0.564, 22.447], [5.728, 7.29, 21.062], [7.199, 2.247, 17.135], [5.727, 0.567, 22.446], [5.707, 6.192, 17.022], [7.406, 2.264, 15.1], [5.727, 2.04, 21.056], [7.274, 7.446, 17.65], [7.478, 8.404, 21.345], [7.478, 4.521, 22.818], [5.727, 5.816, 22.45], [0.479, 3.149, 21.347], [3.978, 4.52, 22.822], [8.946, 3.288, 17.103], [4.473, 10.041, 15.561], [2.454, 10.029, 18.762], [5.549, 3.442, 17.182], [3.972, 3.425, 19.247], [4.01, 5.925, 18.893], [1.913, 1.201, 17.92], [0.477, 4.519, 22.818], [9.228, 7.285, 21.052], [2.232, 6.627, 17.328], [7.48, 6.964, 22.872], [7.275, 8.595, 19.243], [7.478, 3.153, 21.344], [2.227, 7.282, 21.059], [7.54, 0.678, 18.322], [3.976, 8.402, 21.349], [9.201, 4.402, 18.752], [7.478, 9.771, 22.82], [0.476, 9.769, 22.816], [0.057, 5.812, 18.215], [2.227, 2.032, 21.057], [4.044, 8.603, 19.178], [5.798, 8.864, 17.109], [3.975, 6.962, 22.877], [5.661, 4.751, 18.742], [9.228, 2.035, 21.058], [5.147, 3.078, 13.818], [4.124, 0.726, 19.056], [2.162, 4.895, 18.628], [3.977, 3.153, 21.347], [3.518, 1.685, 13.589], [8.906, 7.721, 16.703], [4.044, 7.452, 17.395], [2.227, 5.813, 22.451], [5.727, 4.568, 20.863], [3.977, 1.712, 22.873], [3.979, 9.77, 22.822], [3.721, 2.177, 17.544], [7.476, 1.714, 22.871], [9.225, 9.813, 20.862], [2.532, 3.782, 17.113], [5.848, 10.151, 18.716], [9.228, 4.562, 20.861], [0.477, 1.71, 22.876], [0.509, 3.542, 19.282], [0.368, 7.484, 17.17], [5.641, 0.599, 14.074], [9.227, 5.815, 22.444], [3.069, 9.367, 16.944], [0.478, 8.398, 21.344], [2.23, 4.561, 20.866], [0.075, 4.629, 8.232], [4.907, 9.691, 12.047], [5.598, 7.546, 13.791], [0.597, 7.433, 15.204], [0.189, 2.084, 17.191], [4.269, 7.926, 15.298], [9.577, 7.084, 13.84], [9.523, 10.364, 18.611], [5.328, 4.845, 15.216], [9.215, 9.1, 11.598], [3.322, 10.183, 13.736], [1.905, 8.746, 14.321]]}, "structure_after_r2SCAN": {"cell_angstrom": [10.5, 10.5, 28.0], "elements": "O O O O Si O O Si O Si O Si O O O O O Si Si O O Si Si Si O Si O O O Si O O O Si Si O O O Si O Si O O Si O Si O O Si O O O O O Si O O O O O O Si O Si Si O O O Si O O Si O O Hf O O O O O Hf O Hf Hf O O O Hf Hf O Hf Hf O O Hf Hf O O O O O O O O O Hf O O Hf Hf O O O O O O O Hf O O O Hf Hf Hf O Hf Hf O O O Hf O O O Hf O O O Hf O Hf O Hf O Ag Ag Ag O Ag O Ag Ag Ag O O Ag", "tags": "111010101100111010101010011111110101000001110000000000011001110011110001112212122212112122222111111122121221212212112121112111222212211221112122111111111111", "positions_angstrom": [[2.787, 5.656, 11.303], [7.737, 8.164, 9.629], [9.74, 2.099, 11.927], [5.884, 2.443, 5.395], [0.735, 1.668, 11.503], [0.564, 1.267, 5.31], [7.137, 2.153, 12.295], [8.22, 1.629, 8.195], [8.92, 5.942, 9.166], [3.978, 5.198, 10.261], [4.979, 0.571, 7.16], [3.121, 4.092, 7.578], [3.232, 1.806, 15.432], [0.483, 9.184, 9.583], [1.048, 7.781, 11.699], [8.508, 2.124, 5.155], [6.652, 8.529, 12.078], [9.2, 8.319, 5.772], [1.541, 8.206, 8.88], [8.0, 7.351, 5.166], [5.657, 1.191, 9.54], [5.835, 0.018, 8.413], [7.943, 8.183, 11.272], [1.862, 1.843, 8.672], [3.276, 1.653, 5.526], [4.42, 7.793, 8.963], [8.348, 1.939, 9.758], [3.148, 4.96, 8.891], [0.124, 5.282, 11.153], [1.344, 6.346, 10.986], [8.265, 4.134, 11.023], [1.225, 6.679, 9.368], [7.012, 6.582, 7.443], [9.042, 5.486, 10.789], [3.934, 6.487, 6.065], [3.041, 8.51, 9.429], [9.583, 1.3, 7.392], [5.411, 6.386, 5.37], [4.66, 1.943, 6.345], [0.157, 7.94, 5.123], [6.974, 6.236, 5.842], [0.922, 10.556, 11.728], [3.246, 1.952, 9.416], [8.326, 2.526, 11.3], [1.915, 0.639, 7.581], [9.534, 1.0, 5.788], [1.792, 3.168, 7.71], [2.84, 7.321, 5.206], [8.152, 7.243, 8.403], [7.395, 0.229, 8.007], [2.162, 9.77, 5.32], [4.149, 7.168, 7.506], [7.429, 4.682, 5.524], [3.195, 5.057, 6.29], [1.643, 8.293, 5.703], [4.355, 1.459, 11.702], [4.861, 6.565, 9.956], [9.048, 9.944, 5.521], [7.467, 2.858, 7.437], [8.434, 6.672, 11.665], [4.79, 3.807, 10.475], [6.33, 2.246, 13.784], [4.41, 3.12, 7.434], [1.981, 0.748, 5.935], [4.571, 2.138, 10.323], [0.747, 1.895, 9.825], [5.463, 9.015, 8.804], [1.827, 2.467, 12.327], [7.337, 3.072, 5.829], [9.196, 7.953, 7.375], [1.437, 8.235, 7.3], [0.296, 9.179, 11.22], [0.502, 9.2, 18.567], [7.362, 6.173, 18.614], [2.007, 0.96, 22.302], [0.255, 7.359, 22.726], [5.244, 1.231, 16.829], [2.01, 10.207, 20.718], [7.128, 3.697, 19.009], [5.508, 10.214, 20.715], [9.006, 0.962, 22.3], [5.508, 7.687, 20.915], [7.021, 2.624, 17.065], [5.507, 0.964, 22.299], [5.484, 6.543, 16.903], [7.29, 2.563, 15.006], [5.507, 2.437, 20.909], [7.035, 7.812, 17.547], [7.258, 8.801, 21.198], [7.258, 4.919, 22.672], [5.507, 6.214, 22.303], [0.259, 3.547, 21.2], [3.758, 4.918, 22.675], [8.744, 3.705, 16.96], [4.319, 10.35, 15.514], [2.236, 10.41, 18.626], [5.354, 3.805, 17.026], [3.753, 3.809, 19.087], [3.775, 6.304, 18.749], [1.705, 1.559, 17.727], [0.257, 4.917, 22.672], [9.008, 7.682, 20.906], [2.012, 6.964, 17.11], [7.26, 7.361, 22.725], [7.058, 8.987, 19.097], [7.258, 3.551, 21.198], [2.007, 7.68, 20.912], [7.334, 1.067, 18.258], [3.756, 8.799, 21.202], [8.99, 4.816, 18.616], [7.258, 10.169, 22.673], [0.256, 10.166, 22.669], [-0.172, 6.211, 18.033], [2.007, 2.43, 20.911], [3.823, 8.989, 19.026], [5.576, 9.23, 16.987], [3.755, 7.36, 22.73], [5.432, 5.119, 18.605], [9.008, 2.433, 20.911], [5.077, 3.324, 13.631], [3.893, 1.107, 18.913], [1.921, 5.252, 18.472], [3.757, 3.55, 21.2], [3.439, 1.948, 13.497], [8.667, 8.089, 16.592], [3.812, 7.79, 17.276], [2.007, 6.21, 22.304], [5.507, 4.965, 20.717], [3.757, 2.11, 22.726], [3.759, 10.168, 22.675], [3.516, 2.55, 17.412], [7.256, 2.111, 22.724], [9.005, 10.21, 20.715], [2.319, 4.151, 16.958], [5.634, 10.534, 18.613], [9.008, 4.959, 20.714], [0.257, 2.108, 22.73], [0.295, 3.94, 19.116], [0.211, 7.879, 17.003], [5.527, 0.849, 14.027], [9.007, 6.213, 22.298], [2.845, 9.701, 16.792], [0.258, 8.796, 21.197], [2.01, 4.959, 20.719], [0.116, 4.617, 8.373], [4.791, 9.726, 12.168], [5.714, 7.8, 13.907], [0.23, 7.958, 15.028], [-0.018, 2.465, 16.999], [4.143, 8.241, 15.161], [8.602, 7.821, 14.354], [9.342, 10.768, 18.456], [5.261, 5.152, 15.047], [9.221, 9.15, 11.556], [3.212, 10.451, 13.648], [1.673, 9.159, 14.261]]}, "run_times": ["melt and quench of 2 cells with the learned potential PET-MAD, 64 runs (156 atoms): 2,082 to 5,046 s each on 4 vCPUs (AMD EPYC, Intel Xeon).", "r²SCAN relaxation, 124 runs (156 atoms): 103 to 966 s each on 16 vCPUs (AMD EPYC, Intel Xeon).", "HSE06 single point, 4 runs (156 atoms): 426 to 676 s each on 16 vCPUs (AMD EPYC, Intel Xeon)."]}